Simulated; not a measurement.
{"formula": "SrCa2Ag6", "space_group": "P6/mmm", "property": "electric field gradients and quadrupole couplings", "method": {"name": "r²SCAN", "program": "dft", "known_error": "In our tests on 74 crystals, 83 quadrupole couplings of various elements lay typically 10% from the measured ones, and within 25% four times in five, though small ones can be far off."}, "notes": ["The gradients are for atoms at rest. Vzz is the tensor's principal value of largest size. A coupling is the size of eQVzz/h, for the isotope's tabulated quadrupole moment Q (Stone, IAEA, INDC(NDS)-0833, 2021)."], "caution": "Some of these results are doubtful; see the notes after them.", "structure": {"cell": {"a": 8.216, "c": 3.755}, "sites": [["Sr", "1a", 0, 0, 0], ["Ca", "2c", "1/3", "2/3", 0], ["Ag", "6k", 0.3356, 0, 0.5]], "relaxed_in": "r²SCAN", "starting_structure": "a calculated one from the Alexandria database"}, "values": {"sites": {"Sr": {"Vzz_1e21_V_per_m2": 1.12, "asymmetry": 0.0, "isotope": "87Sr", "quadrupole_coupling_size_MHz": 8.23, "highest_NQR_line_MHz": 1.37}, "Ca": {"Vzz_1e21_V_per_m2": -0.44, "asymmetry": 0.0, "Vzz_axis": "along c", "isotope": "43Ca", "quadrupole_coupling_size_MHz": 0.43, "highest_NQR_line_MHz": 0.092}, "Ag": {"Vzz_1e21_V_per_m2": 7.62, "asymmetry": 0.33}}}, "ground_state": {"method": "r²SCAN", "program": "dft", "energy_above_hull_meV_per_atom": 35, "magnetic_order": "none"}, "notes_on_the_results": {"notes": ["At Ca, a coarser mesh of k-points changes the gradient by 6%.", "At Sr and Ag, a coarser mesh of k-points may change the gradient by up to a quarter, or by 0.04 × 10²¹ V/m² where it is small."]}, "run_times": {"this_property": ["r²SCAN single point with electric field gradients (9 atoms, 2,200 k-points): 16 s on 16 vCPUs (AMD EPYC).", "r²SCAN single point with electric field gradients (9 atoms, 1,088 k-points): 29 s on 4 vCPUs (AMD EPYC).", "Together these used 6.2 vCPU-minutes."]}}